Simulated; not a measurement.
{"formula": "CaTi(PO4)2", "space_group": "C2/m", "property": "relaxed structure and formation energy", "method": {"name": "r²SCAN", "program": "dft", "known_error": "On oxides and halides in our tests, it missed measured formation enthalpies by 0.07 eV per atom and volumes by 1% on average. Its competing phases and elements may have used one too. Put on one zero, their energies agreed within 0.13 meV per atom in nine of ten, but about one magnetic run in fifty ended in another state."}, "notes": ["A learned potential took the relaxation's first steps, and DFT finished it. No distortion of lower symmetry was looked for, except any that an order of spins or orbitals brings, so the crystal may be unstable against one.", "The hull is built from a list of measured and predicted phases of these elements, in the same method. Most of those were relaxed by a learned potential and then loosely by DFT, which in a few left the potential's cell as it was.", "In our tests the cohesive energies of 22 transition metals missed by 0.4 eV per atom on average, and a compound carries its elements' errors in proportion.", "A label such as O1 counts that element's sites, in the structure's order.", "Through its 6 O, Ca shares edges with 2 Ti, and corners with 6 P. Through its 6 O, Ti shares edges with 2 Ca, and corners with 6 P. Through its 4 O, P shares corners with 3 Ca and 3 Ti.", "The formation energy is relative to fcc Ca, ω-Ti (lower in r²SCAN than its usual form), black P (measured enthalpies usually start from red P or else from white P, which lies higher) and O₂ molecules.", "The gap in r²SCAN is typically 20 to 30% too narrow, by our tests."], "structure": {"cell": {"a": 7.987, "b": 5.233, "c": 6.999, "beta": 91.61}, "sites": [["Ca", "2a", 0, 0, 0], ["Ti", "2c", 0, 0, 0.5], ["P", "4i", 0.3604, 0, 0.7278], ["O", "4i", 0.2309, 0, 0.5612], ["O", "4i", 0.2866, 0, 0.9223], ["O", "8j", 0.0287, 0.2578, 0.2961]], "relaxed_in": "r²SCAN", "before_relaxation": {"source": "a calculated one, made by putting other elements into a structure from the Materials Project or the Crystallography Open Database and relaxing it with the learned potential PET-OMat", "space_group": "C2/m", "cell": {"a": 8.123, "b": 5.285, "c": 7.087, "beta": 91.01}, "sites": [["Ca", "2a", 0, 0, 0], ["Ti", "2c", 0, 0, 0.5], ["P", "4i", 0.3566, 0, 0.7278], ["O", "4i", 0.2276, 0, 0.5641], ["O", "4i", 0.2829, 0, 0.922], ["O", "8j", 0.0332, 0.2581, 0.2969]]}}, "values": {"formation_energy_eV_per_atom": -2.919, "energy_above_hull_meV_per_atom": 9, "cohesive_energy_eV_per_atom": 5.94, "band_gap_eV": 2.77, "gap_is_direct": true, "least_direct_gap_eV": 2.77, "density_g_per_cm3": 3.16, "volume_Å3_per_atom": 12.18, "magnetic_order": "none", "dimensions_of_bonding": 3, "is_polar": false, "nearest_neighbours_Å": {"P–O": 1.5, "Ti–O": 1.88, "Ca–O": 2.37}, "neighbours": {"Ca": "6 O (2 at 2.37 and 4 at 2.48 Å) [4 more O at 3.16 Å]", "Ti": "6 O (2 at 1.88 and 4 at 1.98 Å) [TiO₆ octahedron, angles 86 to 94°]", "P": "4 O (1 at 1.50, 1 at 1.54 and 2 at 1.56 Å)", "O1": "1 P at 1.54 Å and 1 Ti at 1.88 Å (P–O–Ti 144°)", "O2": "1 P at 1.50 Å and 1 Ca at 2.37 Å", "O3": "1 P at 1.56 Å, 1 Ti at 1.98 Å (P–O–Ti 135°) and 1 Ca at 2.48 Å"}, "shortest_distances_of_other_pairs_Å": {"Ca–Ti": 3.5}, "lowest_mixture_of_other_formulas": [{"formula": "CaTi4(PO4)6", "space_group": "R-3", "share_of_atoms": 0.583, "formation_energy_eV_per_atom": -2.848, "structure_is_from": "the Materials Project"}, {"formula": "Ca2P2O7", "space_group": "P4_1", "share_of_atoms": 0.367, "formation_energy_eV_per_atom": -3.003}, {"formula": "TiO2", "space_group": "I4_1/amd", "share_of_atoms": 0.05, "formation_energy_eV_per_atom": -3.326, "structure_is_from": "the Materials Project"}], "energy_above_that_mixture_meV_per_atom": 9}, "notes_on_the_results": {"notes": ["The TiO₂ in the mixture lies 14 meV per atom below its usual form, which is in space group P4_2/mnm (COD 9001681).", "Another structure of this formula, one built by analogy with a form of CaGeP₂O₈, in space group C2/c, lies 4 meV per atom below the crystal, which counts as a tie, and has nearly the same volume.", "No moments survive from a start with parallel spins.", "The band gap is direct, at the zone-boundary point k = (1, 0, 0). Here k is in the reciprocal axes of the conventional cell."]}, "run_times": {"relaxation_and_ground_state": ["The learned potential PET-MAD, first guess at the structure, which DFT may not use (12 atoms): 11 s on 4 vCPUs (Intel Xeon).", "r²SCAN single point, 2 runs (12 atoms): 12 s (60 k-points, spin-polarised) and 15 s (288 k-points) on 4 vCPUs (AMD EPYC).", "r²SCAN relaxation (12 atoms, 60 k-points, 6 steps): 14 s on 4 vCPUs (AMD EPYC).", "r²SCAN single point with band energies (12 atoms, 60 k-points, bands at 125 k-points): 13 s on 16 vCPUs (AMD EPYC).", "r²SCAN single point with band energies (12 atoms, 60 k-points, bands at 25 k-points): 8 s on 4 vCPUs (AMD EPYC).", "Together these used 7.5 vCPU-minutes."]}}